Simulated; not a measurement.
{"formula": "Ag3SnTe2", "space_group": "C2/m", "property": "Bader charges", "method": {"name": "r²SCAN+rVV10, with Bader's analysis of the density", "program": "our DFT code", "known_error": "In our tests on over 100 crystals, our DFT code's and VASP's mean charges of an element differed by 0.01 e in the median, and by about 0.3 e at most, in perchlorates, where our DFT code's match a calculation with all the electrons."}, "notes": ["Sites are numbered by element in the order of the structure's list, and are given only where an element's atoms differ by 0.05 e or more.", "A Bader charge is not an oxidation state: in a salt it's usually smaller, and in an alloy it also counts how the atoms share the space.", "Our own script averages the atoms' charges, and gives any maximum of the density on a bond between two like atoms of a non-metal or metalloid to those atoms.", "Electrons between the atoms, as in an electride, count as an atom's unless the density has a maximum there.", "The values leave out spin–orbit coupling.", "The remaining notes are on the crystal's structure and ground state.", "r²SCAN+rVV10 puts Cu's and Ag's filled d levels too high, so such a compound's gap is typically 0.6 to 1.1 eV too narrow, and can close."], "values": {"mean_charges_e": {"Ag": 0.13, "Sn": 0.44, "Te": -0.41}, "charges_of_unlike_sites_e": {"Ag1": 0.17, "Ag2": 0.06, "Ag3": 0.17, "Te1": -0.35, "Te2": -0.48}, "mean_basin_volumes_Å3": {"Ag": 22.1, "Sn": 31.0, "Te": 33.6}}, "structure": {"cell": {"a": 15.627, "b": 4.407, "c": 12.143, "beta": 128.11}, "sites": [["Ag", "4i", 0.0102, 0, 0.1247], ["Ag", "4i", 0.3227, 0, 0.7294], ["Ag", "4i", 0.3331, 0, 0.0378], ["Sn", "4i", 0.1021, 0, 0.5194], ["Te", "4i", 0.2014, 0, 0.1355], ["Te", "4i", 0.4731, 0, 0.6835]], "relaxed_in": "r²SCAN+rVV10", "starting_structure": "a calculated one from the Alexandria database"}, "ground_state": {"method": "r²SCAN+rVV10", "program": "our DFT code", "energy_above_hull_meV_per_atom": 130, "magnetic_order": "none"}, "run_times": {"this_property": ["Our DFT code, r²SCAN+rVV10 single point with Bader charges (12 atoms, 300 k-points): 26 s on 16 vCPUs (Intel Xeon)."]}}